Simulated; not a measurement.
{"formula": "AgF", "space_group": "Fm-3m", "property": "relaxed structure and formation energy", "method": {"name": "r²SCAN", "program": "dft", "known_error": "On oxides and halides in our tests, it missed measured formation enthalpies by 0.07 eV per atom and volumes by 1% on average. Its competing phases and elements may have used one too. Put on one zero, their energies agreed within 0.13 meV per atom in nine of ten, but about one magnetic run in fifty ended in another state."}, "notes": ["A learned potential took the relaxation's first steps, and DFT finished it. No distortion of lower symmetry was looked for, except any that an order of spins or orbitals brings, so the crystal may be unstable against one.", "The hull is built from a list of measured and predicted phases of these elements, in the same method. Most of those were relaxed by a learned potential and then loosely by DFT, which in a few left the potential's cell as it was.", "In our tests the cohesive energies of 22 transition metals missed by 0.4 eV per atom on average, and a compound carries its elements' errors in proportion.", "The formation energy is relative to fcc Ag and F₂ molecules.", "A real form can lie above another if it is made at high pressure or temperature. DFT can also misrank two forms, as r²SCAN puts rutile above anatase, and hcp Co above bcc.", "r²SCAN puts Cu's and Ag's filled d levels too high, so such a compound's gap is typically 1 to 2 eV too narrow, and can close."], "caution": "Some of these results are doubtful; see the notes after them.", "structure": {"cell": {"a": 4.921}, "sites": [["Ag", "4a", 0, 0, 0], ["F", "4b", 0.5, 0.5, 0.5]], "relaxed_in": "r²SCAN", "before_relaxation": {"source": "a measured one from the Crystallography Open Database", "space_group": "Fm-3m", "cell": {"a": 4.92}, "sites": [["Ag", "4a", 0, 0, 0], ["F", "4b", 0.5, 0.5, 0.5]]}}, "values": {"formation_energy_eV_per_atom": -1.139, "energy_above_hull_meV_per_atom": 20, "cohesive_energy_eV_per_atom": 3.01, "band_gap_eV": 0.0, "states_at_fermi_level_per_eV_per_atom": 0.06, "unenhanced_sommerfeld_coefficient_mJ_per_K2_per_mol_of_atoms": 0.13, "density_g_per_cm3": 7.07, "volume_Å3_per_atom": 14.9, "magnetic_order": "none", "dimensions_of_bonding": 3, "is_polar": false, "nearest_neighbours_Å": {"Ag–F": 2.46}, "neighbours": {"Ag": "6 F at 2.46 Å [AgF₆ octahedron]", "F": "6 Ag at 2.46 Å"}, "shortest_distances_of_other_pairs_Å": {"Ag–Ag": 3.48}, "lowest_mixture_of_other_formulas": [{"formula": "Ag5F4", "space_group": "C2/m", "share_of_atoms": 0.562, "formation_energy_eV_per_atom": -1.064, "structure_is_from": "our own calculations"}, {"formula": "Ag3F4", "space_group": "I-42d", "share_of_atoms": 0.438, "formation_energy_eV_per_atom": -1.241, "structure_is_by_analogy": true}], "energy_above_that_mixture_meV_per_atom": 2}, "measured": ["Measured at an unlisted temperature: a = 4.920 Å (Wyckoff, Crystal Structures, volume 1, 1963; COD 9008598). The relaxed volume is 0.1% larger.", "The measured enthalpy of formation is −1.06 eV per atom, at 298 K, from a thermochemical table, taken here to be of the form with space group Fm-3m (quoted by the CRC Handbook of Chemistry and Physics, 2000).", "The measured band gap is 2.8 eV, at 4.8 K, taken here to be of the form with space group Fm-3m (quoted by Camargo-Martínez and Baquero, arXiv:1206.3780, 2012).", "A measured enthalpy of formation is usually for about 298 K, and from the elements in their standard states. It includes zero-point motion and the heat that the compound and its elements take up from 0 K, which a calculated formation energy leaves out.", "A measured gap includes the effects of vibrations and of spin–orbit coupling, which usually narrow it, and an optical one is lower again by the exciton's binding. Where the gap is indirect, a value that isn't said to be direct or indirect may be the lowest direct gap.", "Measured: band gap 2.8 eV.", "Measured: band gap 2.8 eV (rocksalt, indirect).", "Measured: cohesive energy 135.5 kcal/mol (NaCl type).", "Measured: cohesive energy 136 kcal/mol (six-coordinate structure).", "Measured: density 7.076 g/cm³ (rock salt (B1)).", "Measured: density 7.076 g/cm³ (293 K).", "Measured: formation enthalpy -204.6 kJ/mol (rock salt (B1), 298.15 K).", "Measured: formation enthalpy -48.5 kcal/mol (NaCl type, 298 K).", "Measured: formation enthalpy -202.9 kJ/mol (298 K).", "Measured: volume 14.89 Å³/atom (diffraction)."], "notes_on_the_results": {"notes": ["The states at the Fermi level are averaged over about 0.1 eV. Its bands overlap so little that this average may be what gives it most of them, so they and the Sommerfeld coefficient are only rough.", "In a separate calculation of its elastic constants at 0 K, a strain lowered the structure's energy, so it came out mechanically unstable. These values are for it undistorted.", "The crystal lies 20 meV per atom above another structure of this formula, one from our own calculations in space group P6_3/mmc. That structure has a formation energy of −1.159 eV per atom and 14.1 Å³ per atom, and is listed with 4 atoms in its primitive cell. On its own mesh of k-points, that structure's gap is 0.2 eV in r²SCAN (a full calculation, which looks between those k-points, may find it up to 1 eV narrower, or closed).", "The relaxed crystal is itself among the listed phases, one from the Materials Project, and the Materials Project or the COD lists a sample in its space group.", "No lower state came from starting with parallel or opposed spins.", "Any gap is under 0.05 eV, as the valence and conduction bands touch or nearly do."]}, "run_times": {"relaxation_and_ground_state": ["r²SCAN single point, 7 runs: from 4 s (2 atoms, 7×7×7 k-mesh, spin-polarised) to 7 s (4 atoms, 432 k-points, spin-polarised, light settings) on 4 vCPUs (AMD EPYC), summing to 36 s.", "r²SCAN relaxation, 2 runs (2 atoms): 6 s (14×14×14 k-mesh, 4 steps) and 9 s (19×19×19 k-mesh, 5 steps) on 4 vCPUs (AMD EPYC).", "r²SCAN single point with band energies, 3 runs (2 atoms, 11×11×11 k-mesh): from 4 s (bands at 16 k-points) to 6 s (bands at 692 k-points) on 4 vCPUs (AMD EPYC), summing to 16 s.", "Together these used 4.5 vCPU-minutes."]}}